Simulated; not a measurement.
{"title": "Co-reactant's ligand exchange, on α-cristobalite SiO₂(101) with 4.9 single silanols per nm²: first MgCp₂ binds at O–H and loses Cp as CpH; and in this step H₂O replaces the grafted group's Cp with OH, releasing CpH", "sort": "co-reactant's ligand exchange", "process": "Steps of this sort occur in a co-reactant's half-cycle of atomic layer deposition. These molecules and this surface are one of many combinations that were calculated for comparison, and need not be a working process.", "equation": "O–Mg(C₅H₅)* + H₂O → O–Mg(OH)* + CpH", "notation": "A star marks what is bound to the surface. The atoms before a grafted atom count the surface's hydrogens that its ligands have taken, and it may be bonded to more. Cp is cyclopentadienyl.", "surface": "α-cristobalite SiO₂(101) with 4.9 single silanols per nm², carrying the product of O–H* + MgCp₂ → O–Mg(C₅H₅)* + CpH. Its Mg atom is bonded to one O and one OH of the face's own", "molecules": ["MgCp₂, bis(cyclopentadienyl)magnesium", "H₂O, water", "CpH, cyclopentadiene"], "series": [{"series": "on several surfaces: first MgCp₂ binds at X–H and loses Cp as CpH; and in this step H₂O replaces the grafted group's Cp with OH, releasing CpH", "what_changes": "the surface", "here": "α-cristobalite SiO₂(101) with 4.9 single silanols per nm²"}, {"series": "on α-cristobalite SiO₂(101) with 4.9 single silanols per nm²: first M(C₅H₅)₂ binds at O–H and loses Cp as CpH; and in this step H₂O replaces the grafted group's Cp with OH, releasing CpH", "what_changes": "the central atom M", "here": "Mg"}, {"series": "on α-cristobalite SiO₂(101) with 4.9 single silanols per nm²: first MgL₂ binds at O–H and loses L as HL; and in this step H₂O replaces the grafted group's L with OH, releasing HL", "what_changes": "the ligand L", "here": "Cp"}, {"series": "on α-cristobalite SiO₂(101) with 4.9 single silanols per nm²: first MgCp₂ binds at O–H and loses Cp as CpH; and in this step HY replaces the grafted group's Cp with Y, releasing CpH", "what_changes": "the molecule HY", "here": "H₂O"}, {"series": "on α-cristobalite SiO₂(101) with 4.9 single silanols per nm²: first MgCp₂ binds at O–H and loses Cp as CpH; and in this step H₂O replaces the grafted group's Cp with OH, releasing CpH, with or without a helper, whose own adsorption counts in energies from the gas", "what_changes": "the helping molecule", "here": "none"}], "method": {"slab": "The slab was cut from the bulk crystal, with two sheets of tetrahedra. Its lowest layers are held at the bulk's places, and their cut bonds are capped with H. Its top was annealed with the learned potential PET-MAD-S 1.6, and r²SCAN+rVV10 then chose among several forms. The cell has r²SCAN+rVV10's own lattice constants. For this record DFT relaxed all but the 40 held atoms of the slab's 122 (MgSi₃₂C₅H₂₀O₆₄), in a periodic cell of 12.86 by 12.86 Å at 99° (1.63 nm²) that is 25 Å high.", "dft": "Plane-wave PAW DFT in our DFT code, with a cutoff of 540 eV (around which the plane waves fade out), the Γ point alone, Gaussian smearing of 0.01 eV and a dipole correction. Each gas is one molecule in a box, at the same cutoff. Structures were converged on r²SCAN+rVV10's own forces, to 0.03 eV/Å unless a doubt says otherwise, by our optimiser, in which a learned potential only chooses the next point. Each energy is then a single point with a search for lower electronic states, magnetic ones included. The values in HSE06-D3(BJ), rev-vdW-DF2, RPBE and ωB97M-V are such single points on r²SCAN+rVV10's structures, and not those methods' own minima or saddles. RPBE has no dispersion term, so can put a state that dispersion binds, as it does a large adsorbed molecule, far too high.", "search": "Paths were searched with the potential PET-MAD (PET-MAD-S 1.6, learned from r²SCAN without spin), with D3(BJ) added. From 6 choices of reacting atoms it relaxed 194 poses with the bonds half made, tried to climb from 20 of them to saddles, and drove the bonds from 20 other starts, and found 22 paths, repeats included. The choices were of these sorts: at the grafted Mg, with the molecule's hydrogen going straight to the C₅H₅; at the grafted Mg, with the molecule's proton passed on by an OH bonded to one Si; at the grafted Mg, with the molecule's proton passed on by an OH bonded to one Mg and one Si. A second learned potential made 144 further searches for saddles and relaxed 200 poses of the adsorbed gas. The path that is given began as the second potential's proposal. 9 of the lowest paths were then tried in DFT. The record gives one that runs downhill from the gas if there is one, and otherwise the lowest, preferring those without side reactions. Each saddle has a negative curvature in DFT, and was followed down on both sides. A lower path, or another reaction altogether, may exist. Any barrier between the gas and the path's start wasn't searched for in DFT.", "clusters": "A value “on a cluster” is the slab's in ωB97M-V, plus the named method's less ωB97M-V's on C5H14MgO4Si2, which is cut from each structure around the reacting atoms, with H on its 6 cut bonds. A gas is its own cluster. Those runs are our DFT code's, all-electron and scalar-relativistic, with the functionals in x2c-TZVPPall with added diffuse functions, and with no counterpoise correction. CCSD(T) is on restricted Hartree–Fock orbitals, with a frozen core and frozen natural orbitals, in x2c-TZVPPall, and MP2 adds the step to x2c-QZVPPall with diffuse functions, without extrapolating. Whatever the cluster leaves out, such as most of a molecule's binding by dispersion, stays the hybrid's. As a test of the cut, the change from r²SCAN+rVV10 to ωB97M-V in the barrier differs by 0.01 eV between cluster and slab, or 2% of that value.", "zero_point_terms": "They are harmonic, from the vibrations of 14 atoms at and around the reacting bonds, with all the others held. Each is for r²SCAN+rVV10's own states, and needn't suit a method whose value is between others.", "warnings": "The optimiser's points go through the program's interface for dynamics, which can warn of a trajectory's energy whenever the search jumps to an unrelated structure. A real change of electronic state at a given structure shows against its single point, and is then listed as a doubt."}, "known_errors": ["This sort of step missed our check against measurements. Against 4 measured apparent activation energies, of silanes with silica's OH and of water with Al–CH₃, with zero-point terms added, r²SCAN+rVV10 was off by 0.27 eV on average (31% of their mean size), and too low in 2. On the same structures the error was 0.26 eV (30%) in HSE06-D3(BJ), 0.28 eV (33%) in rev-vdW-DF2, 0.48 eV (56%) in RPBE. Of 5 differences over 0.3 eV between those cases, r²SCAN+rVV10 had the right sign in 3, and was off by 0.45 eV (55%) on average. One reference was measured in supercritical CO₂, and one is our slope through two measured rates. No barrier of a metal precursor, or on a nitride, was checked. As a rough test of energies, one molecule's ligand exchanges in r²SCAN+rVV10 released this share of a whole cycle's measured heat, which includes the film's condensation: 72% for Al₂O₃.", "In 97 random steps of this kind, searched with one potential, a second search with twice the tries found a path more than 0.1 eV lower, or one with no barrier, in 16, where barriers averaged 0.9 eV. Three slower ones hadn't ended, and neither search can find a mechanism that wasn't among its routes.", "On our structures, mostly of non-metals, VASP's single points repeated 133 of r²SCAN+rVV10's barriers to 0.008 eV on average (1% of their mean size), and 159 reaction energies to 0.012 eV (1%). A finer k-mesh moved such values by under 0.01 eV on average (under 1%), and by 0.17 eV at most.", "Energies are electronic ones, extrapolated to no smearing, with no zero-point, thermal or entropy terms and no spin–orbit coupling. They hold for this slab and coverage, and the slab's size wasn't varied for this case."], "doubts": ["Some of these results are doubtful; see the notes after them."], "reacting_bonds": {"site_and_mechanism": "at the grafted Mg, with the molecule's hydrogen going straight to the C₅H₅", "bonds_to_form": ["H124–C113", "Mg112–O123"], "bonds_to_break": ["O123–H124"], "bonds_free_to_break_or_stay": ["Mg112–C113", "Mg112–C114", "Mg112–C115", "Mg112–C116", "Mg112–C117"]}, "outcome": "One saddle was found on the path. The path's largest rise is from the adsorbed complex to the products apart.", "values": [{"quantity": "barrier", "definition": "The energy of the saddle less that of the adsorbed complex. The path itself starts 0.30 eV above the latter, and no barrier between those two was calculated.", "eV": {"r²SCAN+rVV10": 0.69, "CCSD(T) on a cluster": 0.87, "HSE06-D3(BJ)": 0.73, "rev-vdW-DF2": 0.55, "RPBE": 0.46, "ωB97M-V": 0.87}, "agreement": "The slab's 4 methods with dispersion span 0.32 eV, or 46% of r²SCAN+rVV10's value.", "zero_point_term_to_add_eV": {"r²SCAN+rVV10": -0.15}}, {"quantity": "saddle's energy from the gas", "definition": "The energy of the saddle less that of the reactants apart. It's negative where the saddle lies below the gas's level.", "eV": {"r²SCAN+rVV10": -0.37, "CCSD(T) on a cluster": -0.11, "HSE06-D3(BJ)": -0.22, "rev-vdW-DF2": -0.38, "RPBE": -0.02, "ωB97M-V": -0.12}, "agreement": "The slab's 4 methods with dispersion agree on the sign, and span 0.26 eV, or 70% of r²SCAN+rVV10's value.", "zero_point_term_to_add_eV": {"r²SCAN+rVV10": -0.03}}, {"quantity": "reverse barrier", "definition": "The energy of the saddle less that of the path's end.", "eV": {"r²SCAN+rVV10": 0.41, "CCSD(T) on a cluster": 0.68, "HSE06-D3(BJ)": 0.48, "rev-vdW-DF2": 0.43, "RPBE": 0.45, "ωB97M-V": 0.64}, "agreement": "The slab's 4 methods with dispersion span 0.23 eV, or 56% of r²SCAN+rVV10's value.", "zero_point_term_to_add_eV": {"r²SCAN+rVV10": -0.11}}, {"quantity": "largest rise", "definition": "Each method's own largest rise from one state to a later one, between the reactants and the products, among the states that it calculated. In r²SCAN+rVV10 it's from the adsorbed complex to the products apart.", "eV": {"r²SCAN+rVV10": 0.98, "CCSD(T) on a cluster": 0.87, "HSE06-D3(BJ)": 0.93, "rev-vdW-DF2": 0.72, "RPBE": 0.46, "ωB97M-V": 0.92}, "agreement": "The slab's 4 methods with dispersion span 0.26 eV, or 27% of r²SCAN+rVV10's value.", "zero_point_term_to_add_eV": {"r²SCAN+rVV10": -0.09}}, {"quantity": "adsorption energy", "definition": "The energy of the adsorbed complex less that of the reactants apart. It's negative where the gas binds, before it reacts. Only places near the reacting sites were searched.", "eV": {"r²SCAN+rVV10": -1.06, "CCSD(T) on a cluster": -0.98, "HSE06-D3(BJ)": -0.96, "rev-vdW-DF2": -0.93, "RPBE": -0.48, "ωB97M-V": -0.99}, "agreement": "The slab's 4 methods with dispersion agree on the sign, and span 0.13 eV, or 12% of r²SCAN+rVV10's value. RPBE, without dispersion, has the same sign as r²SCAN+rVV10.", "zero_point_term_to_add_eV": {"r²SCAN+rVV10": 0.12}}, {"quantity": "reaction energy", "definition": "The energy of the products apart less that of the reactants apart. It's negative where the step releases energy. The surface after was relaxed from this path's end, and may not be in its lowest form.", "eV": {"r²SCAN+rVV10": -0.08, "CCSD(T) on a cluster": -0.11, "HSE06-D3(BJ)": -0.03, "rev-vdW-DF2": -0.21, "RPBE": -0.24, "ωB97M-V": -0.06}, "agreement": "The slab's 4 methods with dispersion agree on the sign, and span 0.18 eV. RPBE, without dispersion, has the same sign as r²SCAN+rVV10.", "zero_point_term_to_add_eV": {"r²SCAN+rVV10": 0.03}}, {"quantity": "reaction energy before anything leaves", "definition": "The energy of the path's end less that of the reactants apart.", "eV": {"r²SCAN+rVV10": -0.78, "CCSD(T) on a cluster": -0.79, "HSE06-D3(BJ)": -0.7, "rev-vdW-DF2": -0.8, "RPBE": -0.47, "ωB97M-V": -0.75}, "agreement": "The slab's 4 methods with dispersion agree on the sign, and span 0.10 eV, or 13% of r²SCAN+rVV10's value. RPBE, without dispersion, has the same sign as r²SCAN+rVV10.", "zero_point_term_to_add_eV": {"r²SCAN+rVV10": 0.08}}, {"quantity": "desorption energy of what leaves", "definition": "The energy of the products apart less that of the path's end. It includes the surface's relaxation afterwards, and no barrier to it was searched for.", "eV": {"r²SCAN+rVV10": 0.7, "CCSD(T) on a cluster": 0.68, "HSE06-D3(BJ)": 0.67, "rev-vdW-DF2": 0.6, "RPBE": 0.22, "ωB97M-V": 0.69}, "agreement": "The slab's 4 methods with dispersion agree on the sign, and span 0.10 eV, or 14% of r²SCAN+rVV10's value. RPBE, without dispersion, has the same sign as r²SCAN+rVV10.", "zero_point_term_to_add_eV": {"r²SCAN+rVV10": -0.05}}], "rate_constants": {"about": "log₁₀ of rates in s⁻¹ over one saddle at one site, by harmonic transition-state theory. Each takes its method's energies, and r²SCAN+rVV10's quantum vibrations of the atoms that the zero-point terms cover, with those under 50 cm⁻¹ raised to that. The spread is that of the methods with dispersion. It isn't the whole error, since tunnelling, other paths, anharmonic motion and the other atoms' entropy are left out. None is given where a barrier is too low for the theory, or from a molecule that the method binds by under 3kT. They haven't been checked against measurements, and aren't rates of growth or etching.", "tables": [{"of": "From the gas over the saddle. It's for a free site and an ideal gas at 1 Torr, and holds while adsorbed molecules mostly desorb again. None is given where they would mostly fill the site. The products lie above this saddle, so the whole step can be far slower.", "rates": [{"celsius": 200, "log10_per_second": {"r²SCAN+rVV10": null, "CCSD(T) on a cluster": 3.6, "HSE06-D3(BJ)": 4.8, "rev-vdW-DF2": null, "RPBE": 2.6, "ωB97M-V": 3.7}}, {"celsius": 300, "log10_per_second": {"r²SCAN+rVV10": null, "CCSD(T) on a cluster": 3.3, "HSE06-D3(BJ)": 4.3, "rev-vdW-DF2": null, "RPBE": 2.5, "ωB97M-V": 3.4}}, {"celsius": 400, "log10_per_second": {"r²SCAN+rVV10": null, "CCSD(T) on a cluster": 3.1, "HSE06-D3(BJ)": 4.0, "rev-vdW-DF2": null, "RPBE": 2.5, "ωB97M-V": 3.2}}]}, {"of": "From the adsorbed complex over the saddle. The molecule can desorb instead, so this doesn't rank gases by how readily they react. The products lie above this saddle, so the whole step can be far slower.", "rates": [{"celsius": 100, "log10_per_second": {"r²SCAN+rVV10": 5.3, "CCSD(T) on a cluster": 2.9, "HSE06-D3(BJ)": 4.8, "rev-vdW-DF2": 7.2, "RPBE": 8.5, "ωB97M-V": 2.9}, "spread_in_decades": 4.3}, {"celsius": 200, "log10_per_second": {"r²SCAN+rVV10": 6.9, "CCSD(T) on a cluster": 5.0, "HSE06-D3(BJ)": 6.5, "rev-vdW-DF2": 8.4, "RPBE": 9.4, "ωB97M-V": 5.0}, "spread_in_decades": 3.4}, {"celsius": 300, "log10_per_second": {"r²SCAN+rVV10": 7.9, "CCSD(T) on a cluster": 6.4, "HSE06-D3(BJ)": 7.6, "rev-vdW-DF2": 9.2, "RPBE": 10.0, "ωB97M-V": 6.4}, "spread_in_decades": 2.8}, {"celsius": 400, "log10_per_second": {"r²SCAN+rVV10": 8.7, "CCSD(T) on a cluster": 7.4, "HSE06-D3(BJ)": 8.4, "rev-vdW-DF2": 9.7, "RPBE": 10.4, "ωB97M-V": 7.3}, "spread_in_decades": 2.4}]}, {"of": "Backwards from the path's end over the saddle. The molecule can desorb instead, so this doesn't rank gases by how readily they react.", "rates": [{"celsius": 100, "log10_per_second": {"r²SCAN+rVV10": 8.2, "CCSD(T) on a cluster": 4.5, "HSE06-D3(BJ)": 7.2, "rev-vdW-DF2": 7.9, "RPBE": 7.7, "ωB97M-V": 5.1}, "spread_in_decades": 3.7}, {"celsius": 200, "log10_per_second": {"r²SCAN+rVV10": 9.0, "CCSD(T) on a cluster": 6.1, "HSE06-D3(BJ)": 8.3, "rev-vdW-DF2": 8.8, "RPBE": 8.6, "ωB97M-V": 6.6}, "spread_in_decades": 2.9}, {"celsius": 300, "log10_per_second": {"r²SCAN+rVV10": 9.6, "CCSD(T) on a cluster": 7.2, "HSE06-D3(BJ)": 9.0, "rev-vdW-DF2": 9.4, "RPBE": 9.3, "ωB97M-V": 7.6}, "spread_in_decades": 2.4}, {"celsius": 400, "log10_per_second": {"r²SCAN+rVV10": 10.0, "CCSD(T) on a cluster": 8.0, "HSE06-D3(BJ)": 9.5, "rev-vdW-DF2": 9.9, "RPBE": 9.7, "ωB97M-V": 8.3}, "spread_in_decades": 2.0}]}]}, "notes": ["A separate search over sites and conformers found no product of this equation alone that lies more than 0.05 eV below this path's."], "states": {"about": "All of these are r²SCAN+rVV10's, unless a key names another method. An atom's number is its place in the cell, and a bonded neighbour is any atom within about 1.3 times the sum of the covalent radii, which at a saddle can be a mere contact. Energies count from the surface before the step, with any arriving gas far away. An imaginary wavenumber is from DFT's curvature along a direction that the optimiser's model gave, so its size is a lower limit. Stiff vibrations are the harmonic ones above 1300 cm⁻¹, of the atoms around the reacting bonds alone. A slab's gap and edges are those of the whole thin slab at its k-points, surface states and underside included, so they aren't the material's own. Where a molecule has no bound empty level, its LUMO is a state of its box. The dipole is the whole cell's, and is positive where its positive end is on top.", "in_order": [{"state": "the surface before the step", "is": "a minimum", "lengths_Å": {"Mg112–C113": 2.35, "Mg112–C114": 2.33, "Mg112–C115": 2.32, "Mg112–C116": 2.32, "Mg112–C117": 2.34}, "bonded_neighbours_Å": {"Mg112": "O98 1.90, O104 2.10, C116 2.32, C115 2.32, C114 2.33, C117 2.34, C113 2.35", "C113": "H118 1.08, C117 1.42, C114 1.42, Mg112 2.35", "C114": "H119 1.08, C115 1.42, C113 1.42, Mg112 2.33", "C115": "H120 1.08, C114 1.42, C116 1.42, Mg112 2.32", "C116": "H121 1.08, C115 1.42, C117 1.42, Mg112 2.32", "C117": "H122 1.08, C113 1.42, C116 1.42, Mg112 2.34"}, "bader_charges_e": {"Mg112": 1.74, "C113": -0.2, "C114": -0.2, "C115": -0.18, "C116": -0.2, "C117": -0.2}, "gap_eV": {"r²SCAN+rVV10": 4.17, "HSE06-D3(BJ)": 4.81}, "band_edges_from_the_vacuum_eV": {"r²SCAN+rVV10": {"highest_filled": -5.9, "lowest_empty": -1.73}, "HSE06-D3(BJ)": {"highest_filled": -6.35, "lowest_empty": -1.55}}, "dipole_e_Å": -0.11}, {"state": "the arriving gas", "is": "a molecule of H₂O", "lengths_Å": {"O123–H124": 0.96}, "stiff_vibrations_per_cm": [1642, 3811, 3913], "bonded_neighbours_Å": {"O123": "H124 0.96, H125 0.96", "H124": "O123 0.96"}, "bader_charges_e": {"O123": -1.13, "H124": 0.57}, "homo_lumo_gap_eV": {"r²SCAN+rVV10": 7.22, "HSE06-D3(BJ)": 7.97}}, {"state": "the adsorbed complex", "is": "a minimum off the path, the lowest that was found with the gas whole, which may lie at another site", "energy_eV": -1.06, "lengths_Å": {"O123–H124": 0.98, "O123–Mg112": 2.05, "H125–Mg112": 2.46}, "bonded_neighbours_Å": {"Mg112": "O98 1.93, O123 2.05, O104 2.17, C115 2.34, C116 2.36, C114 2.40, C117 2.43, C113 2.47", "O123": "H125 0.97, H124 0.98, Mg112 2.05", "H124": "O123 0.98", "H125": "O123 0.97"}, "bader_charges_e": {"Mg112": 1.75, "O123": -1.28, "H124": 0.64, "H125": 0.61, "sum over the atoms from the gas": -0.03}, "gap_eV": {"r²SCAN+rVV10": 3.9, "HSE06-D3(BJ)": 4.55}, "dipole_e_Å": -0.28}, {"state": "the path's start", "is": "a minimum", "energy_eV": -0.76, "lengths_Å": {"H124–C113": 3.19, "Mg112–O123": 2.14, "O123–H124": 0.96, "Mg112–C113": 2.39, "Mg112–C114": 2.39, "Mg112–C115": 2.36, "Mg112–C116": 2.35, "Mg112–C117": 2.36}}, {"state": "the saddle", "is": "a saddle", "energy_eV": -0.37, "lengths_Å": {"H124–C113": 1.34, "Mg112–O123": 1.97, "O123–H124": 1.33, "Mg112–C113": 3.0, "Mg112–C114": 2.84, "Mg112–C115": 2.43, "Mg112–C116": 2.43, "Mg112–C117": 2.82}, "angles_deg": {"O123–H124–C113": 163, "Mg112–C113–H124": 48, "H124–O123–Mg112": 88, "C113–Mg112–O123": 60, "C114–Mg112–O123": 78, "C115–Mg112–O123": 106, "C116–Mg112–O123": 104, "C117–Mg112–O123": 76}, "imaginary_wavenumber_per_cm": 838, "bonded_neighbours_Å": {"Mg112": "O98 1.86, O123 1.97, O104 2.09, C116 2.43, C115 2.43", "C113": "H118 1.08, H124 1.34, C114 1.45, C117 1.45", "C114": "H119 1.08, C115 1.38, C113 1.45", "C115": "H120 1.08, C114 1.38, C116 1.44, Mg112 2.43", "C116": "H121 1.08, C117 1.38, C115 1.44, Mg112 2.43", "C117": "H122 1.08, C116 1.38, C113 1.45", "O123": "H125 0.96, Mg112 1.97", "H124": "C113 1.34"}, "bader_charges_e": {"Mg112": 1.76, "C113": -0.2, "C114": -0.07, "C115": -0.2, "C116": -0.17, "C117": -0.07, "O123": -1.28, "H124": 0.41}, "gap_eV": {"r²SCAN+rVV10": 4.54, "HSE06-D3(BJ)": 5.22}, "dipole_e_Å": 0.26}, {"state": "the path's end", "is": "a minimum", "energy_eV": -0.78, "lengths_Å": {"H124–C113": 1.1, "Mg112–O123": 1.87, "O123–H124": 2.64, "Mg112–C113": 3.2, "Mg112–C114": 2.65, "Mg112–C115": 2.51, "Mg112–C116": 2.96, "Mg112–C117": 3.32}, "bonded_neighbours_Å": {"Mg112": "O98 1.86, O123 1.87, O104 2.09, C115 2.51, C114 2.65", "C113": "H124 1.10, H118 1.10, C117 1.49, C114 1.50", "C114": "H119 1.08, C115 1.36, C113 1.50, Mg112 2.65", "C115": "H120 1.08, C114 1.36, C116 1.46, Mg112 2.51", "C116": "H121 1.08, C117 1.35, C115 1.46", "C117": "H122 1.08, C116 1.35, C113 1.49", "O123": "H125 0.96, Mg112 1.87", "H124": "C113 1.10"}, "bader_charges_e": {"Mg112": 1.76, "C113": 0.0, "C114": -0.12, "C115": -0.14, "C116": -0.03, "C117": -0.04, "O123": -1.37, "H124": 0.07}, "gap_eV": {"r²SCAN+rVV10": 4.16, "HSE06-D3(BJ)": 5.06}, "dipole_e_Å": 0.62}, {"state": "the surface after the step", "is": "a minimum", "lengths_Å": {"Mg112–O123": 1.84}, "stiff_vibrations_per_cm": [3947], "bonded_neighbours_Å": {"Mg112": "O123 1.84, O98 1.85, O104 2.08, O78 2.30", "O123": "H125 0.95, Mg112 1.84"}, "bader_charges_e": {"Mg112": 1.77, "O123": -1.39}, "gap_eV": {"r²SCAN+rVV10": 5.64, "HSE06-D3(BJ)": 6.71}, "band_edges_from_the_vacuum_eV": {"r²SCAN+rVV10": {"highest_filled": -7.21, "lowest_empty": -1.57}, "HSE06-D3(BJ)": {"highest_filled": -8.12, "lowest_empty": -1.41}}, "dipole_e_Å": 0.01, "other_bonds_since_the_reactants": "O78–Mg112 formed"}, {"state": "the leaving gas", "is": "a molecule of C₅H₆", "lengths_Å": {"H124–C113": 1.1}, "bonded_neighbours_Å": {"C113": "H124 1.10, H118 1.10, C117 1.49, C114 1.50", "C114": "H119 1.08, C115 1.35, C113 1.50", "C115": "H120 1.08, C114 1.35, C116 1.46", "C116": "H121 1.08, C117 1.35, C115 1.46", "C117": "H122 1.08, C116 1.35, C113 1.49", "H124": "C113 1.10"}, "bader_charges_e": {"C113": 0.02, "C114": -0.05, "C115": -0.04, "C116": -0.04, "C117": -0.05, "H124": 0.03}, "homo_lumo_gap_eV": {"r²SCAN+rVV10": 4.15, "HSE06-D3(BJ)": 5.0}}]}, "structures": {"about": "Positions in Å of the reacting groups and the atoms that hold them, with the vacuum along +z. The slab is periodic in its plane, so two bonded atoms may be printed a cell apart. The minima and saddles are r²SCAN+rVV10's.", "the path's start": "O98 1.57 11.35 13.85; O104 4.72 11.51 14.09; Mg112 2.87 11.39 15.23; C113 3.85 11.30 17.40; C114 4.19 10.10 16.75; C115 2.99 9.39 16.48; C116 1.91 10.15 16.98; C117 2.44 11.34 17.55; H118 4.54 12.04 17.77; H119 5.19 9.76 16.52; H120 2.92 8.43 15.99; H121 0.87 9.89 16.92; H122 1.86 12.12 18.03; O123 3.02 13.52 15.09; H124 3.61 13.99 15.69; H125 3.34 13.69 14.19", "the saddle": "O98 1.48 11.27 13.85; O104 4.69 11.54 14.11; Mg112 2.82 11.81 15.02; C113 3.00 12.58 17.92; C114 4.06 11.67 17.57; C115 3.50 10.55 16.99; C116 2.06 10.68 17.03; C117 1.76 11.89 17.63; H118 3.09 13.34 18.69; H119 5.12 11.87 17.69; H120 4.04 9.68 16.61; H121 1.35 9.96 16.65; H122 0.77 12.29 17.79; O123 2.92 13.71 15.53; H124 3.00 13.32 16.81; H125 3.69 14.25 15.34", "the path's end": "O98 1.45 11.25 13.84; O104 4.70 11.54 14.12; Mg112 2.81 11.95 14.90; C113 2.76 11.44 18.06; C114 3.59 10.67 17.08; C115 2.78 9.89 16.33; C116 1.39 10.11 16.74; C117 1.37 11.01 17.74; H118 3.04 11.19 19.09; H119 4.67 10.70 17.05; H120 3.09 9.18 15.57; H121 0.54 9.65 16.26; H122 0.49 11.40 18.23; O123 2.67 13.68 15.60; H124 2.88 12.53 17.96; H125 3.36 14.30 15.82"}, "notes_on_the_results": {"doubts": ["This hydroxide can react further. The reaction energy leaves that out."]}, "run_times": ["search for the lowest product with the learned potential PET-MAD and D3(BJ), 2 runs (125 to 133 atoms): 821 to 1,090 s each on 16 vCPUs (AMD EPYC).", "first guesses at the step's saddles with the learned potential PET-MAD and D3(BJ), 2 runs (125 to 133 atoms): 565 to 627 s each on 16 vCPUs (AMD EPYC).", "relaxations with a learned potential, and not DFT, 3 runs (114 to 125 atoms): 42 to 95 s each on one shared H100.", "checks of the proposed structures with the learned potential PET-MAD and D3(BJ), 3 runs (125 to 133 atoms): 59 to 413 s each on 8 vCPUs (AMD EPYC, Intel Xeon).", "r²SCAN+rVV10 relaxation in our DFT code, with the learned potential PET-MAD choosing the steps, 15 runs (112 to 125 atoms): 32 to 129 s each on 16 vCPUs (AMD EPYC, Intel Xeon).", "r²SCAN+rVV10 single point in our DFT code, with a search for lower electronic states, 18 runs (112 to 125 atoms): 43 to 112 s each on 16 vCPUs (AMD EPYC, Intel Xeon).", "r²SCAN+rVV10 relaxation of a molecule in our DFT code, with the learned potential PET-MAD choosing the steps, 4 runs (3 to 21 atoms): 12 to 38 s each on 8 vCPUs (AMD EPYC).", "r²SCAN+rVV10 single point of a molecule in our DFT code, with a search for lower electronic states, 4 runs (3 to 21 atoms): 15 to 60 s each on 8 vCPUs (AMD EPYC).", "search for the step's paths with the learned potential PET-MAD and D3(BJ) (125 atoms): 6,866 s on 16 vCPUs (AMD EPYC).", "searches for saddles and their ends with a learned potential, and not DFT, 3 runs (125 atoms): 14 to 421 s each on one shared H100.", "turning groups about their bonds, with no energies: 2 s on 4 vCPUs (AMD EPYC).", "r²SCAN+rVV10 search for saddles and their ends in our DFT code, with the learned potential PET-MAD choosing the steps (125 atoms): 2,155 s on 16 vCPUs (Intel Xeon).", "rev-vdW-DF2 single point of a molecule in our DFT code, with a search for lower electronic states, 2 runs (3 to 11 atoms): 11 to 20 s each on 8 vCPUs (AMD EPYC).", "RPBE single point of a molecule in our DFT code, with a search for lower electronic states, 2 runs (3 to 11 atoms): 6 to 11 s each on 8 vCPUs (AMD EPYC).", "HSE06-D3(BJ) single point of a molecule in our DFT code, with a search for lower electronic states, 2 runs (3 to 11 atoms): 12 to 35 s each on 8 vCPUs (AMD EPYC).", "ωB97M-V single point of a molecule in our DFT code, with a search for lower electronic states, 2 runs (3 to 11 atoms): 34 to 99 s each on 8 vCPUs (AMD EPYC).", "rev-vdW-DF2 single point in our DFT code, with a search for lower electronic states (122 atoms): 45 s on 16 vCPUs (AMD EPYC).", "RPBE single point in our DFT code, with a search for lower electronic states (122 atoms): 39 s on 16 vCPUs (AMD EPYC).", "HSE06-D3(BJ) single point in our DFT code, with a search for lower electronic states (122 atoms): 13 s on one H200.", "ωB97M-V single point in our DFT code, with a search for lower electronic states (122 atoms): 24 s on one H200.", "rev-vdW-DF2 single points on 4 structures in our DFT code, with a search for lower electronic states (125 atoms): 196 s on 16 vCPUs (AMD EPYC).", "RPBE single points on 4 structures in our DFT code, with a search for lower electronic states (125 atoms): 136 s on 16 vCPUs (AMD EPYC).", "HSE06-D3(BJ) single points on 4 structures in our DFT code, with a search for lower electronic states (125 atoms): 52 s on one H200.", "ωB97M-V single points on 4 structures in our DFT code, with a search for lower electronic states (125 atoms): 94 s on one H200.", "r²SCAN+rVV10 force constants by finite differences in our DFT code, 5 runs (114 to 125 atoms): 172 to 890 s each on 16 vCPUs (AMD EPYC).", "r²SCAN+rVV10 force constants by finite differences in our DFT code, 2 runs (3 to 11 atoms): 35 to 318 s each on 8 vCPUs (AMD EPYC, Intel Xeon).", "single points of a molecule or a capped cluster in HSE06-D3(BJ), ωB97M-V, r²SCAN+rVV10, in a triple-zeta basis, in our DFT code, 7 runs (3 to 26 atoms): 4 to 36 s each on 8 vCPUs (AMD EPYC, Intel Xeon).", "CCSD(T) of a molecule or a capped cluster in a triple-zeta basis, with MP2 in a quadruple-zeta one, in our DFT code, 4 runs (23 to 26 atoms): 75 to 228 s each on 32 vCPUs (AMD EPYC).", "CCSD(T) of a molecule or a capped cluster in a triple-zeta basis, with MP2 in a quadruple-zeta one, in our DFT code, 2 runs (3 to 11 atoms): 4 to 43 s each on 8 vCPUs (AMD EPYC).", "CCSD(T) of a molecule or a capped cluster in a triple-zeta basis, with MP2 in a quadruple-zeta one, in our DFT code (15 atoms): 54 s on 16 vCPUs (AMD EPYC)."]}